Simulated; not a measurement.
{"property": "capture of carriers at a defect's level", "host": "4H-SiC", "formula": "SiC", "space_group": "P6_3mc", "defect": "F on a site of C next to P on a site of Si", "symbol": "F_C–P_Si", "level": "(+1/0)", "lies_on": "the hexagonal site of Si and the quasi-cubic site of C", "series": ["Capture at the levels of F_C–P_Si in 4H-SiC", "Capture at the (+1/0) level of F_C in 4H-SiC, alone and with a neighbouring defect", "Capture at the (+1/0) level of P_Si in 4H-SiC, alone and with a neighbouring defect"], "method": "Every value is calculated by DFT, and not measured, in our plane-wave PAW DFT code. Each is under its method's name: the screened hybrid HSE06; DD-r²SCAN, which is r²SCAN with a share of 1/ε∞ = 0.151 of unscreened exact exchange; the middle-range hybrid HISS; or plain r²SCAN, whose gap is too narrow. The cell has 160 sites, on r²SCAN's lattice, with a shifted 2×2×2 k-mesh and smooth cutoffs centred on 510 eV (HSE06 and HISS) and 570 eV (DD-r²SCAN and r²SCAN). Each charge's start came from a search of many sites, shapes and spins in r²SCAN and HSE06, on an earlier build. HSE06 relaxed those starts. To find two states that a downhill path joins, one charge's structure is then given the other charge and relaxed. Each method relaxed both states at those spins, and followed each along the line through the minima, with closed shells kept unpolarised. Lower electronic states were searched for at both minima's structures, and not at the other points. The points take a looser SCF tolerance than the default, which moved a test's energy by under 0.2 meV. Where the carrier leaves its orbital on the defect, the difference of the two curves is extended as a straight line. Levels have Kumagai and Oba's correction (Phys. Rev. B 89, 195205), and count from that method's own band edges. The ions beyond the cell are added, as a second vibration that a point charge displaces, to the relaxation energies, Huang–Rhys factors, light, barriers and cross-sections. Cross-sections follow Alkauskas, Yan and Van de Walle (Phys. Rev. B 90, 075202), on each method's anharmonic curves. All take HSE06's electron–phonon coupling with the bands within 26 meV of the edge, uncorrected for the cell's charge, and a point charge's Sommerfeld factor at HSE06's harmonic mean mass. That analysis is by our own code. There is no spin–orbit coupling, dispersion term, vibrational entropy or narrowing of the gap by vibrations.", "lab_check": {"result": "This kind missed most of the marks that were set before it was compared with measurements. Only its levels passed. The figures are HSE06's, mostly for Si, Ge and GaN, and no gate oxide or silicon nitride was checked.", "levels": "Passed in HSE06 and DD-r²SCAN, and missed in the other two. 55 of 57 were found, and missed by 0.13 eV on average (10% of the gap), and by up to 0.67. DD-r²SCAN's missed by 0.13, HISS's by 0.18 and r²SCAN's by 0.28. Differences within a host missed by 0.14 eV, which is 90% of their mean size, though those over 0.2 eV had the right sign in 93% of pairs. The only three in oxides (Ga₂O₃ and ZnO) were all about 0.4 eV too shallow (34 to 71% of their depth). HSE06's gaps of GaN and AlN are 8% too narrow, and the other hybrids' 5 to 16% too wide. Oxides' gaps may be further off.", "relaxation_energies": "Missed. 20 were too large by 0.17 eV on average (53% of the measured mean), as an offset and not a factor, and the other hybrids' were larger still. In GaN about 0.07 eV of that comes from how the measured ones are defined. Changes within a host were good to 28%, and those over 0.1 eV had the right sign in 96% of pairs. Ten phonon energies were 37% too low, largely as they leave out the ions beyond the cell.", "light": "Missed. All 16 energies were too low, by 0.45 eV on average (17%; DD-r²SCAN's missed by 12% and HISS's by 11%) and by up to 1.3 in ZnO, though changes over 0.2 eV within a host all had the right sign. Ten widths in GaN were within 11% on average, but their order was unreliable.", "cross_sections": "Missed badly. 30 of 44 got a value. The 16 that release under three times their relaxation energy were off by a median factor of 10, and by up to 10⁵. The other 14 were off by a median factor of about 6,000, and by up to 10¹⁰ or more, nearly all too low, as were all 7 at attractive centres.", "barriers": "Missed. The cross-sections' own had a value for only 11, which missed by 0.02 eV on average, or as much as their size. Of the 16 classical barriers on the curves, 8 were under 0.1 eV, and the rest were 0.12 to 2.3 eV. So a high barrier or a small cross-section here doesn't show that the real capture is slow."}, "known_error": "A random sample, of 69 levels of 25 defects, was repeated in HSE06 in a cell about twice as large, at one k-point. In gaps over 2 eV the levels moved by 0.3% of the gap on average, the relaxation energies by 1.5% of their mean and the barriers by 5% of theirs. In narrower gaps those were 1.3%, 7% and 27%, the last mostly in a few cases. Cross-sections typically moved under twofold, but at worst by over 10⁵ (in Ge). By the later, fuller set of those repeats, about one in nine distances between the minima, and one in seven Huang–Rhys factors, moved by 10% or more. Searching 26 crossings in all coordinates changed their barriers by about 20% of their mean, and lowered 5 by over 0.1 eV. In a small cell, VASP's HSE06 repeated 172 sums of the two relaxation energies to 0.3% of their mean in the wider gaps, and to 0.5% in the narrower. In one more it ended in another electronic state, and was 55% higher. A barrier that rests on an extended curve is rough. Searching 61 defects again, with three times the random moves, found a lower state at 7 of their 183 stable charges (4%).", "definitions": "Q is the mass-weighted distance along the straight line from the higher charge's minimum (x = 0) to the lower's (x = 1). A charge's relaxation energy is its energy at the other's structure above its own minimum. Its phonon energy is from the cell's curvature along Q about that minimum, and its Huang–Rhys factor counts the phonons in its relaxation. A barrier on the curves is the least classical energy at which the two states meet, with the carrier at its band's edge. Tunnelling or a crossing off the line can make a real activation energy far lower, and a repulsive centre's field adds to it. Marcus's is (released − λ)²/4λ, for the mean relaxation energy λ, where the two are within twofold. A capture is inverted if it releases more than the final charge's relaxation energy. Light's energies are vertical ones, between the level and that band's edge. They're given where they lie in the gap and both charges keep the carrier on the defect, and don't show that it glows. A width is at half height, for a Gaussian. It takes one vibration along the line for all those in the cell, and so is narrower than they would give wherever soft and stiff ones both take part. A cross-section is for direct capture by many phonons alone, into one final structure, and is the coefficient over √(3kT/m), with the density-of-states mass. It leaves out capture through excited or hydrogen-like states, other vibrations, Auger capture and light, so a real one can be far larger. The carrier is taken to be in its band, though many oxides trap holes by themselves. A host's atom between the sites, with an empty site beside it, has sometimes just swung aside by about 1 Å, with its bonds whole. A small v is a vacancy.", "notes_with_values_in_HSE06_unless_they_name_another_method": ["Some of these results are doubtful; see the notes after them."], "band_gap_eV": {"HSE06": 3.14, "DD-r²SCAN": 3.5, "HISS": 3.68, "r²SCAN": 2.61}, "level_above_valence_band_eV": {"HSE06": 2.43, "DD-r²SCAN": 2.66, "HISS": 2.87, "r²SCAN": 2.1}, "distance_between_the_minima_u½Å": {"HSE06": 4.05, "DD-r²SCAN": 3.87, "HISS": 3.94, "r²SCAN": 3.9}, "longest_move_of_an_atom_Å": {"HSE06": 0.43, "DD-r²SCAN": 0.42, "HISS": 0.43, "r²SCAN": 0.42}, "part_of_each_relaxation_energy_from_ions_beyond_the_cell_eV": 0.09, "states": [{"charge": 1, "net_spin_μB": 1, "structure_in_HSE06": "One P lies on a 4-fold site of Si, with 3 C at 1.85 to 1.87 Å. One F lies 0.85 Å from a 4-fold site of C, with 2 Si at 1.76 Å. Those two atoms are 2.62 Å apart.", "relaxation_energy_eV": {"HSE06": 1.04, "DD-r²SCAN": 1.1, "HISS": 1.24, "r²SCAN": 1.0}, "phonon_energy_meV": {"HSE06": 30, "DD-r²SCAN": 32, "HISS": 33, "r²SCAN": 30}, "Huang_Rhys_factor": {"HSE06": 33.0, "DD-r²SCAN": 33.0, "HISS": 36.0, "r²SCAN": 31.0}}, {"charge": 0, "net_spin_μB": 0, "structure_in_HSE06": "One P lies on a 4-fold site of Si, with 3 C at 1.85 to 1.87 Å. One F lies 0.91 Å from a 4-fold site of C, with 2 Si at 1.61 to 1.96 Å. Those two atoms are 2.55 Å apart.", "relaxation_energy_eV": {"HSE06": 0.59, "DD-r²SCAN": 0.61, "HISS": 0.66, "r²SCAN": 0.5}, "phonon_energy_meV": {"HSE06": 33, "DD-r²SCAN": 34, "HISS": 35, "r²SCAN": 32}, "Huang_Rhys_factor": {"HSE06": 16.0, "DD-r²SCAN": 16.0, "HISS": 17.0, "r²SCAN": 14.0}}], "electron_capture": {"reaction": "F_C–P_Si(+1) + e⁻ → F_C–P_Si(0)", "centre": "attractive", "energy_released_eV": {"HSE06": 0.71, "DD-r²SCAN": 0.84, "HISS": 0.81, "r²SCAN": 0.51}, "barrier_rests_on_an_extended_curve_in": "DD-r²SCAN, HISS and r²SCAN", "barrier_on_the_curves_eV": {"HSE06": 0.04, "HISS": 0.05, "r²SCAN": 0.0}, "Marcus's_barrier_eV": {"HSE06": 0.0, "DD-r²SCAN": 0.0, "HISS": 0.01, "r²SCAN": 0.02}, "emitted_light_eV": {"HSE06": 0.12, "DD-r²SCAN": 0.23, "HISS": 0.15}, "absorbed_light_that_frees_the_carrier_eV": {"HSE06": 1.75, "DD-r²SCAN": 1.94, "HISS": 2.06, "r²SCAN": 1.51}, "doubts_on_the_cross_section": "A value over 1.2e-13 cm² passes what s-wave scattering allows at 300 K, so it only shows that the capture is very fast.", "direct_multiphonon_cross_section_at_300_K_cm²": {"HSE06": 2.6e-13, "DD-r²SCAN": 1e-13, "HISS": 3.3e-13, "r²SCAN": 7.5e-13}, "its_range_among_the_hybrids_in_decades": 0.5, "in_HSE06": {"coupling_eV_per_u½Å": 0.046, "coupling_taken_at": "F_C–P_Si(0)", "Sommerfeld_factor_at_300_K": 9.5, "coefficient_at_300_K_cm³_per_s": 5.2e-06, "cross_section_cm²": {"150 K": 6.3e-13, "450 K": 1.6e-13}, "its_activation_energy_near_300_K_eV": -0.03}}, "hole_capture": {"reaction": "F_C–P_Si(0) + h⁺ → F_C–P_Si(+1)", "centre": "neutral", "energy_released_eV": {"HSE06": 2.43, "DD-r²SCAN": 2.66, "HISS": 2.87, "r²SCAN": 2.1}, "barrier_on_the_curves_eV": {"DD-r²SCAN": "not found, as too few points count", "HISS": "not found, as too few points count"}, "Marcus's_barrier_eV": {"HSE06": 0.8, "DD-r²SCAN": 0.95, "HISS": 0.96, "r²SCAN": 0.6}, "emitted_light_eV": {"HSE06": 1.39, "DD-r²SCAN": 1.56, "HISS": 1.62, "r²SCAN": 1.1}, "its_width_at_0_K_eV": {"HSE06": 0.37, "DD-r²SCAN": 0.38, "HISS": 0.39, "r²SCAN": 0.36}, "absorbed_light_that_frees_the_carrier_eV": {"HSE06": 3.02, "DD-r²SCAN": 3.27, "HISS": 3.53, "r²SCAN": 2.6}, "doubts_on_the_cross_section": "With the coupling at F_C–P_Si(0) instead, HSE06 gives 1.1e-22 cm².", "direct_multiphonon_cross_section_at_300_K_cm²": {"HSE06": 3.5e-24, "r²SCAN": 1e-21}, "in_HSE06": {"coupling_eV_per_u½Å": 0.0027, "coupling_taken_at": "F_C–P_Si(+1)", "Sommerfeld_factor_at_300_K": 1.0, "coefficient_at_300_K_cm³_per_s": 3.2e-17, "cross_section_cm²": {"150 K": 1.8e-24, "450 K": 8.9e-24}, "its_activation_energy_near_300_K_eV": 0.05}}, "agreement_between_methods": {"the_level_lies": {"in the gap's upper half": "HSE06, DD-r²SCAN, HISS and r²SCAN"}, "the_lower_barrier_on_the_curves_is": {"the electron's": "HSE06 and r²SCAN"}, "the_electron's_capture_is": {"inverted": "HSE06, DD-r²SCAN, HISS and r²SCAN"}, "the_hole's_capture_is": {"inverted": "HSE06, DD-r²SCAN, HISS and r²SCAN"}, "range_of_λ_among_the_hybrids_as_percent_of_its_mean": 16}, "atoms_in_HSE06": {"orbital_that_takes_the_carrier": "By Löwdin's projections at x = 0.5 and one k-point, which can make like atoms differ, it has 35% on Si3 (mostly p), 14% on P1 (mostly p) and 11% on Si2 (mostly p), and 9% on the half of the atoms that is furthest from the defect.", "bonds_and_near_distances_that_change_most_Å_from_+1_to_0": ["C5–Si2 1.831 → 2.027", "Si2–F1 1.761 → 1.956", "C6–Si3 1.862 → 2.015", "Si1–F1 1.761 → 1.612", "Si4–C6 1.876 → 1.937", "Si2–C4 1.833 → 1.888"], "columns": "atom | place at x = 0, in Å from the defect's middle | move to x = 1, in Å | moments at x = 0 and 1, in μB | Bader charges likewise", "nearest_atoms": ["P1 | 1.12 0.32 0.59 | 0.00 0.02 0.05 | 0.08 0.00 | 1.39 1.36", "F1 | -1.12 -0.32 -0.59 | 0.30 0.03 -0.29 | 0.05 0.00 | -1.00 -0.98", "Si1 | -0.56 -0.54 -2.25 | 0.02 0.01 -0.20 | 0.02 0.00 | 2.94 3.00", "Si2 | -2.23 0.43 0.55 | 0.24 -0.34 0.09 | 0.02 0.00 | 2.92 2.35", "C1 | 2.62 -0.53 -0.05 | -0.01 0.02 0.00 | 0.01 0.00 | -2.60 -2.59", "C2 | 1.11 0.34 2.44 | 0.00 0.01 0.05 | 0.00 0.00 | -2.59 -2.60", "C3 | 1.09 2.08 -0.06 | 0.00 0.00 0.00 | 0.03 0.00 | -2.56 -2.56", "C4 | -3.63 -0.56 -0.09 | 0.05 -0.03 -0.01 | 0.00 0.00 | -2.87 -2.86", "Si3 | -0.46 -2.50 0.63 | -0.22 0.28 0.07 | 0.39 0.00 | 2.23 1.98", "C5 | -2.04 2.13 -0.09 | 0.05 -0.14 0.03 | 0.00 0.00 | -2.87 -2.76", "C6 | 1.09 -3.25 -0.08 | -0.12 0.14 0.02 | 0.04 0.00 | -2.88 -2.76", "Si4 | 1.06 -5.02 0.55 | -0.03 0.07 -0.01 | 0.03 0.00 | 2.86 2.81"]}, "curves_in_HSE06": {"columns": "x | Q in u½Å | the cell's energy in eV above its own minimum, of F_C–P_Si(+1) | of F_C–P_Si(0). Brackets mark a point that the curve leaves out, as one charge's electrons are changing their state there or before it, and a dash one that wasn't obtained.", "points": ["-1.01 | -4.08 | 2.610 | (3.060)", "-0.76 | -3.08 | 1.412 | (1.912)", "-0.52 | -2.11 | 0.617 | (1.154)", "-0.33 | -1.35 | 0.235 | 0.786", "0.00 | 0.00 | 0.000 | 0.501", "0.25 | 1.01 | 0.090 | 0.420", "0.50 | 2.03 | 0.286 | 0.289", "0.75 | 3.04 | 0.561 | 0.103", "1.00 | 4.05 | 0.954 | 0.000", "1.32 | 5.34 | 1.737 | 0.289", "1.44 | 5.85 | 2.213 | 0.624", "1.63 | 6.59 | 3.197 | 1.442", "1.80 | 7.28 | (4.533) | 2.658"]}, "host_crystal": {"primitive_cell_Å": ["3.0779 0.0000 0.0000", "-1.5390 2.6655 0.0000", "0.0000 0.0000 10.0772"], "supercell_matrix": [[0, 4, 0], [2, -1, -1], [-5, -2, 0]], "nearest_image_Å": 12.3, "means_over_directions_in_r²SCAN": {"optical_permittivity": 6.64, "static_permittivity": 10.0, "mean_longitudinal_optical_phonon_meV": 121}, "masses_of_one_band_and_valley_in_HSE06": {"electron": {"density_of_states": 0.35, "harmonic_mean": 0.34}, "hole": {"density_of_states": 1.6, "harmonic_mean": 0.68}}}, "notes_on_the_results": {"notes_with_values_in_HSE06_unless_they_name_another_method": ["In HSE06, DD-r²SCAN and HISS the carrier moves to other atoms on the way to the valence band, and the curves follow it. Its first orbital might give a lower barrier.", "In r²SCAN the relaxation energy of F_C–P_Si(0) is from a calculated point that the curves leave out, where the carrier has partly spread. The extended curve passes above it, at 0.57 eV, since the spreading lowers that point and the extension can overshoot, so the electron's barrier is rough."]}, "run_times": ["HSE06 relaxation and search for lower electronic states in our DFT code, 3 runs (160 atoms): 28 to 33 s each on one H100.", "HSE06 in our DFT code: both charges' relaxations, the points of both curves, and the searches for lower electronic states (160 atoms): 223 s on one H100.", "HSE06 relaxation of the perfect supercell, and band edges in the primitive cell, in our DFT code (160 atoms): 17 s on one H200.", "HSE06 electron–phonon couplings with the band edges in our DFT code (160 atoms): 157 s on one H100.", "DD-r²SCAN in our DFT code: both charges' relaxations, the points of both curves, and the searches for lower electronic states (160 atoms): 314 s on one H100.", "DD-r²SCAN relaxation of the perfect supercell, and band edges in the primitive cell, in our DFT code (160 atoms): 17 s on one H200.", "HISS in our DFT code: both charges' relaxations, the points of both curves, and the searches for lower electronic states (160 atoms): 305 s on one H100.", "HISS relaxation of the perfect supercell, and band edges in the primitive cell, in our DFT code (160 atoms): 24 s on one H200.", "r²SCAN in our DFT code: both charges' relaxations, the points of both curves, and the searches for lower electronic states (160 atoms): 2,104 s on 32 vCPUs (Intel Xeon 6975P-C).", "r²SCAN relaxation of the perfect supercell, and band edges in the primitive cell, in our DFT code (160 atoms): 28 s on 32 vCPUs (AMD EPYC)."]}